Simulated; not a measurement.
{"formula": "CdZnTeSe", "space_group": "P3m1", "property": "spin–orbit splittings at the band edges", "method": {"name": "r²SCAN with spin–orbit coupling", "program": "dft", "known_error": "In our tests on 11 semiconductors with no atom heavier than tellurium, r²SCAN's split-off energies were typically 5% under the measured ones (in Carrier and Wei, arXiv:cond-mat/0403409), while its gaps are usually too narrow, and its spin splittings have had only one test against measurement (Sakano et al., arXiv:1205.3005)."}, "notes": ["The bands, and so the gap, were made self-consistent with spin–orbit coupling, with no atom moved.", "The remaining notes are on the crystal's structure and ground state.", "The ground state's two gaps alone don't show whether spin–orbit coupling has inverted the bands.", "With spin–orbit coupling a gap in r²SCAN+rVV10 is usually too narrow, unless the bands are inverted, so it needn't be nearer the real one than the gap without."], "caution": "Some of these results are doubtful; see the notes after them.", "structure": {"cell": {"a": 4.268, "c": 7.159}, "sites": [["Cd", "1a", 0, 0, 0], ["Zn", "1b", "1/3", "2/3", 0.4616], ["Te", "1b", "1/3", "2/3", 0.8285], ["Se", "1a", 0, 0, 0.3667]], "relaxed_in": "r²SCAN+rVV10", "starting_structure": "a calculated one from the Alexandria database"}, "values": {"r²SCAN_gap_without_the_coupling_eV": 0.37, "r²SCAN_gap_with_the_coupling_eV": 0.11, "valence_top_at": "Γ", "conduction_bottom_at": "Γ", "valence_spin_splitting_meV": 0, "valence_spin_splitting_coefficient_α_eV_Å": "under 0.05", "conduction_spin_splitting_meV": 6, "conduction_spin_splitting_coefficient_α_eV_Å": 0.52}, "ground_state": {"method": "r²SCAN+rVV10", "program": "dft", "energy_above_hull_meV_per_atom": 107, "magnetic_order": "none"}, "notes_on_the_results": {"notes": ["In so narrow a gap the coupling may have inverted the bands, which this calculation doesn't check.", "r²SCAN's gap with the coupling, 0.11 eV, is well under HSE06's with spin–orbit coupling, 0.48, which can make the spin splittings many times too large.", "Without the coupling, neither edge is a threefold level that lies clear of the other bands, so no split-off energy is given.", "Spins at the valence edge: the band's two branches lie within 1 meV of each other. Near Γ they have no splitting that is linear in k, or one with a coefficient under 0.05 eV Å. The fit gives about 0.007, which is too small to be resolved here.", "Spins at the conduction edge: the band's two branches lie 6.1 meV apart. The edge lies 0.006 Å⁻¹ from Γ, where time reversal makes them meet, and under 1 meV lower than the band there. Near Γ they part by 2αk, with a linear coefficient α of 0.52 eV Å across [0 0 1] and next to nothing along it. The spins circle round the point at right angles to k, in Rashba's pattern. Their component along any one axis makes up at most 50% of their squared length, with each direction of k weighted by its splitting squared. Rashba's pattern makes up 100% of the spins' squared length, with the same weights.", "The remaining notes are on the crystal's structure and ground state.", "In r²SCAN+rVV10, a gap as narrow as this crystal's is often half the real one, or less."]}, "run_times": {"this_property": ["r²SCAN single point, 2 runs (4 atoms): 5 s (108 k-points) and 10 s (450 k-points) on 4 vCPUs (AMD EPYC).", "r²SCAN single point with band energies, 2 runs (4 atoms, 243 k-points): 8 s (bands at 4 k-points) and 14 s (bands at 173 k-points) on 4 vCPUs (AMD EPYC).", "r²SCAN+SOC single point with band energies (4 atoms, 196 k-points, with a search for the band edges over many further k-points): 10 s on 16 vCPUs (AMD EPYC).", "Together these used 5.1 vCPU-minutes."]}}